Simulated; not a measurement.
{"formula": "SrGdCuTeSe2", "space_group": "Cmcm", "property": "Mössbauer parameters", "of": {"nucleus": "155Gd"}, "method": {"name": "r²SCAN+rVV10", "program": "dft", "known_error": "In our tests its isomer shifts missed 17 measured ones by 0.02 mm/s on average, of a range of 0.7."}, "notes": ["The parameters are for atoms at rest. Velocities are for the γ ray of 86.5 keV. The coupling is eQVzz, for the ground level's tabulated quadrupole moment Q of +1270 mb (Stone, IAEA, INDC(NDS)-0833, 2021).", "The isomer shift is against a source in SmPd₃, from the density at the nucleus by a straight line that is fitted to the measured shifts of 17 sites. Thirteen of those sites are in closely related silicides, and none is in an oxide. In our tests on three metals, Vzz was 0.4 to 1.6 times the measured one.", "Spin–orbit coupling is left out, which can move the gradients at and beside Gd and Te. In our tests it moved some heavy elements' by next to nothing, and Bi's in Bi₂Se₃ by over half.", "The gradients are those of the magnetic state, whose order, uneven filling of the orbitals or slight distortion can give a site a gradient or an asymmetry that the structure's symmetry forbids.", "Where the asymmetry is near 1, the signs and Vzz's axis say little.", "The remaining notes are on the crystal's structure and ground state.", "Without spin–orbit coupling, a narrow gap in r²SCAN+rVV10 of a compound of Sb, Te, Hg or Tl can be too wide as well as too narrow.", "r²SCAN+rVV10 can choose the wrong magnetic order, or give one to a crystal that really has none."], "caution": "The crystal's structure or ground state is in some doubt; see the notes after the results.", "structure": {"cell": {"a": 4.147, "b": 13.925, "c": 11.19}, "sites": [["Sr", "4c", 0, 0.2256, 0.25], ["Gd", "4a", 0, 0, 0], ["Cu", "4c", 0, 0.5259, 0.25], ["Te", "4c", 0, 0.9099, 0.25], ["Se", "8f", 0, 0.3683, 0.5745]], "relaxed_in": "r²SCAN+rVV10", "starting_structure": "a calculated one from the Open Quantum Materials Database"}, "values": {"sites": {"Gd": {"isomer_shift_mm_per_s": 0.56, "quadrupole_coupling_mm_per_s": 1.54, "Vzz_1e21_V_per_m2": 3.51, "asymmetry": 0.86, "Vzz_axis": "towards a neighbouring Te"}}}, "ground_state": {"method": "r²SCAN+rVV10", "program": "dft", "energy_above_hull_meV_per_atom": 23, "magnetic_order": "antiferromagnetic", "kind_of_order_is_decided_in_this_method": false}, "notes_on_the_results": {"notes": ["No hyperfine field is given, since in our tests at Eu and Gd its contact part was 3 to 8 times the whole measured field.", "The remaining notes are on the crystal's structure and ground state.", "The magnetic order is undecided, since the lowest states are too close to rank with confidence.", "The gap depends on the order: in r²SCAN+rVV10 and on the same k-points, another state, with a net moment of 7.0 μB per formula unit, has a gap that is 0.26 eV narrower."]}, "run_times": {"this_property": ["r²SCAN+rVV10 single point with electric field gradients (24 atoms, 72 k-points, spin-polarised): 3.4 min on 16 vCPUs (Intel Xeon)."]}}